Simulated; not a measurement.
{"formula": "Pb(N3)Cl", "space_group": "P2_1/m", "property": "orbital make-up of the electronic states", "method": {"name": "r²SCAN, with Löwdin's projections of the states", "program": "our DFT code", "known_error": "In our tests on 61 crystals, our DFT code and VASP agreed within 0.05 eV on a centre and 1 point on a share nine times in ten, but another choice of orbitals often changes a share by 10 to 60% of itself, and typically moves a centre by 0.1 eV, or by 0.3 for an early metal's d and 0.7 for a metal's p."}, "notes": ["Our DFT code projects the states on free atoms' orbitals, made orthogonal by Löwdin's method, and our own script averages over energy, so counts and shares are approximate.", "A shell's centre is the mean energy of the middle 80% of its filled states, over all its element's atoms, and its marks are the means around their 10% and 90% points. Its count includes its share of the bonds, so a formally empty shell has one too.", "What a shell has below the lowest energy that is counted, as in the 2s bands of N, O and F, is left out, so its count can be short.", "Energies are from the valence-band top, and states are counted down to −12 eV, or −17 for Pb 6s. A shell may have gaps between its marks, so its centre is a mean and needn't be a level. Weight in a distant band can pull a mark far out, and the centre too.", "The shares of the highest filled and the lowest empty state are means over any states that are degenerate with them. Those within 0.3 eV can differ, since a flatter band nearby can outweigh that state.", "The rest of the states lies in shells that aren't named, such as most elements' outer s, or in no orbital, as between the atoms.", "These states are calculated without spin–orbit coupling, which would split Pb 6p.", "The remaining notes are on the crystal's structure and ground state.", "r²SCAN makes azides too stable beside N₂. So an azide can seem stable though the real one would release energy by giving off N₂.", "Without spin–orbit coupling, the gap in r²SCAN of a halide of Tl or Pb is typically about 10% too narrow.", "With spin–orbit coupling a gap in r²SCAN is usually too narrow, so it needn't be nearer the real one than the gap without."], "values": {"filled_shells": {"Pb 6s": {"electrons_per_atom": 2.0, "centre_eV": -6.22, "lower_mark_eV": -8.5, "upper_mark_eV": -1.4}, "Pb 6p": {"electrons_per_atom": 1.0, "centre_eV": -3.66, "lower_mark_eV": -7.5, "upper_mark_eV": -1.3}, "N 2p": {"electrons_per_atom": 3.2, "centre_eV": -4.53, "lower_mark_eV": -7.7, "upper_mark_eV": -0.5}, "Cl 3p": {"electrons_per_atom": 5.5, "centre_eV": -2.14, "lower_mark_eV": -3.7, "upper_mark_eV": -1.1}}, "shares_within_0.3_eV_of_the_valence_band_top_percent": {"N 2p": 76, "Pb 6s": 12, "Cl 3p": 9, "Pb 6p": 2, "the rest": 1}, "shares_within_0.3_eV_of_the_conduction_band_bottom_percent": {"Pb 6p": 56, "N 2p": 34, "Cl 3p": 4, "the rest": 6}, "shares_of_the_highest_filled_state_percent": {"N 2p": 76, "Pb 6s": 14, "Cl 3p": 9, "Pb 6p": 1, "the rest": 1}, "shares_of_the_lowest_empty_state_percent": {"Pb 6p": 59, "N 2p": 30, "Cl 3p": 4, "the rest": 6}}, "structure": {"cell": {"a": 5.416, "b": 4.248, "c": 7.599, "beta": 100.84}, "sites": [["Pb", "2e", 0.1668, 0.25, 0.2641], ["N", "2e", 0.1288, 0.25, 0.8777], ["N", "2e", 0.3435, 0.25, 0.8645], ["N", "2e", 0.5552, 0.25, 0.8555], ["Cl", "2e", 0.7384, 0.25, 0.4512]], "relaxed_in": "r²SCAN", "starting_structure": "a calculated one from the Open Quantum Materials Database"}, "ground_state": {"method": "r²SCAN", "program": "our DFT code", "energy_above_hull_meV_per_atom": 293, "magnetic_order": "none"}, "run_times": {"this_property": ["Our DFT code, r²SCAN single point with density of states (10 atoms, 120 k-points, 1,144-point k-mesh for the density of states): 15 s on 16 vCPUs (AMD EPYC)."]}}